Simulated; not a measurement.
{"formula": "K2Sc2SnO6", "space_group": "C2/m", "property": "Mössbauer parameters", "of": {"nucleus": "119Sn"}, "method": {"name": "r²SCAN", "program": "dft", "known_error": "In our tests its isomer shifts missed 27 measured ones by 0.12 mm/s on average, and its splittings were typically a quarter off, and too large for tin(II)."}, "notes": ["The parameters are for atoms at rest. Velocities are for the γ ray of 23.87 keV. The splitting has the sign of eQVzz, for the excited level's tabulated quadrupole moment Q of −132 mb (Stone, IAEA, INDC(NDS)-0833, 2021).", "The isomer shift is against CaSnO₃ or SnO₂, from the density at the nucleus by a straight line that is fitted to the measured shifts of 27 sites. How well it ranks similar crystals hasn't been tested.", "Spin–orbit coupling is left out, which can move the gradients at and beside Sn. In our tests it moved some heavy elements' by next to nothing, and Bi's in Bi₂Se₃ by over half.", "The remaining notes are on the crystal's structure and ground state.", "The gap in r²SCAN is typically 20 to 30% too narrow, by our tests."], "structure": {"cell": {"a": 5.515, "b": 9.52, "c": 6.528, "beta": 106.62}, "sites": [["K", "4g", 0, 0.1685, 0], ["Sc", "4h", 0, 0.3343, 0.5], ["Sn", "2c", 0, 0, 0.5], ["O", "4i", 0.2659, 0, 0.3302], ["O", "8j", 0.2195, 0.166, 0.6705]], "relaxed_in": "r²SCAN", "starting_structure": "a calculated one from the Alexandria database"}, "values": {"sites": {"Sn": {"isomer_shift_mm_per_s": 0.21, "quadrupole_splitting_mm_per_s": -0.57, "Vzz_1e21_V_per_m2": 6.76, "asymmetry": 0.36, "Vzz_axis": "at 71° to its shortest bond (to O)"}}}, "ground_state": {"method": "r²SCAN", "program": "dft", "energy_above_hull_meV_per_atom": 8, "magnetic_order": "none"}, "notes_on_the_results": {"notes": ["By Löwdin's projections, Sn's valence shell holds 0.84 s and 1.54 p electrons, of which the p orbital along the axis of Vzz holds 0.51 electrons, and the two across it 0.52 each on average. These counts move charge from anions to cations, so they compare only between sites with like neighbours, and to about 0.03 electron. In our tests an imbalance of under 0.2 electron followed the gradient poorly. In a few test crystals an s electron was worth about +3.6 mm/s of shift, and a p electron −0.4."]}, "run_times": {"this_property": ["r²SCAN single point with electric field gradients (11 atoms, 245 k-points): 25 s on 4 vCPUs (Intel Xeon).", "r²SCAN single point (11 atoms, 245 k-points): 32 s on 4 vCPUs (Intel Xeon).", "Together these used 3.8 vCPU-minutes."]}}